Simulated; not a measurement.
{"formula": "Gd2Fe2I", "space_group": "P6_3/mmc", "property": "Bader charges", "method": {"name": "r²SCAN, with Bader's analysis of the density", "program": "our DFT code", "known_error": "In our tests on over 100 crystals, our DFT code's and VASP's mean charges of an element differed by 0.01 e in the median, and by about 0.3 e at most, in perchlorates, where our DFT code's match a calculation with all the electrons."}, "notes": ["A Bader charge is not an oxidation state: in a salt it's usually smaller, and in an alloy it also counts how the atoms share the space.", "Our own script averages the atoms' charges, and gives any maximum of the density on a bond between two like atoms of a non-metal or metalloid to those atoms.", "Electrons between the atoms, as in an electride, count as an atom's unless the density has a maximum there.", "The values leave out spin–orbit coupling.", "The remaining notes are on the crystal's structure and ground state.", "r²SCAN can give a metal moments that are too large, or that the real one lacks, and can choose the wrong order.", "r²SCAN puts the magnetic metals Cr, Fe and Co too low in energy beside many of their compounds, so this crystal's energy above the hull may be too high."], "caution": "The crystal's structure or ground state is in some doubt; see the notes after the results.", "values": {"mean_charges_e": {"Gd": 1.39, "Fe": -0.98, "I": -0.83}, "mean_basin_volumes_Å3": {"Gd": 20.5, "Fe": 20.6, "I": 41.5}}, "structure": {"cell": {"a": 4.081, "c": 17.17}, "sites": [["Gd", "4e", 0, 0, 0.1057], ["Fe", "4f", "1/3", "2/3", 0.5049], ["I", "2c", "1/3", "2/3", 0.25]], "relaxed_in": "r²SCAN", "starting_structure": "a calculated one from the Materials Project"}, "ground_state": {"method": "r²SCAN", "program": "our DFT code", "energy_above_hull_meV_per_atom": 13, "magnetic_order": "ferrimagnetic", "kind_of_order_is_decided_in_this_method": false}, "notes_on_the_results": {"notes": ["The remaining notes are on the crystal's structure and ground state.", "The magnetic order is undecided, since the lowest states are too close to rank with confidence."]}, "run_times": {"this_property": ["Our DFT code, r²SCAN single point with Bader charges (10 atoms, 432 k-points, spin-polarised): 2.7 min on 4 vCPUs (AMD EPYC)."]}}